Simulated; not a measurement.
{"formula": "BaCu2O2", "space_group": "I4_1/amd", "property": "point defect", "of": {"defect": "Cl on O's site"}, "method": {"name": "r²SCAN supercell at one k-point, searched from several starting structures in PBEsol, relaxed in VASP, given its energies by single points in our DFT code, corrected for its size, and set against HSE06's band edges", "program": "VASP 6.6.1 for the supercells' structures, with our DFT code for their energies, our DFT code for the band edges and the permittivity, and pydefect 0.10.1 for the correction", "known_error": "Twenty donors' levels were 0.15 eV from measured ones on average, but the seven deeper than 0.1 eV were 0.4 off and the worst 1.4; formation energies were 0.5 eV off for Schottky and Frenkel pairs, nearly all in halides, and a like calculation of neutral oxygen vacancies was 0.8 eV off. All those tests but the oxygen vacancies' had VASP's energies for the supercells, and not our DFT code's. The cells weren't relaxed again in our DFT code, which would usually change the energies only slightly."}, "notes": ["Charges from +1 to −1 were calculated, in a supercell of 50 atoms whose images lie 10.0 Å apart. There, at one mean-value k-point, away from Γ, VASP relaxed nine defect structures with PBEsol, and then, with r²SCAN, the best at each charge that the defect held. A relaxation stops, often at its first step in the second functional, once it is predicted to gain under 4 meV more in the first or 8 meV in the second, and that gain is counted. One that runs out of steps may have up to 50 meV left. The size correction (after Kumagai and Oba) uses a static permittivity of 11.0 to 16.5 by axis.", "Cl₂ and O₂ are taken as no richer than at 1000 K and 1 bar, and all else is at 0 K.", "The remaining notes are on the crystal's structure and ground state.", "r²SCAN puts Cu's and Ag's filled d levels too high, so such a compound's gap is typically 0.8 to 1.5 eV too narrow, and can close."], "caution": "Some of these results are doubtful; see the notes after them.", "structure": {"origin_choice": 2, "cell": {"a": 5.729, "c": 10.033}, "sites": [["Ba", "4a", 0, 0.75, 0.125], ["Cu", "8d", 0, 0, 0.5], ["O", "8e", 0, 0.25, 0.1372]], "relaxed_in": "r²SCAN", "starting_structure": "a measured one from the Crystallography Open Database"}, "values": {"host_band_gap_eV": 2.58, "stable_charges": null, "transition_levels": [{"charges": "+1/0", "above_valence_band_eV": null, "below_conduction_band_eV": null}], "formation_energy_with_fermi_level_at_valence_band_top_eV": {"+1": 1.22, "0": null}, "formation_energy_with_fermi_level_in_mid_gap_eV": 2.51, "growth_for_these_energies": {"favours_the_defect": "most", "chemical_potentials_from_elements_at_0_K_eV": {"Cl": -2.45, "O": -1.63}, "in_equilibrium_with": ["elemental Cu", "solid Ba₃Cu₂O₄Cl₂ from the Materials Project"]}}, "ground_state": {"method": "r²SCAN", "program": "our DFT code", "energy_above_hull_meV_per_atom": 0, "magnetic_order": "none"}, "notes_on_the_results": {"notes": ["Aligned by the mean electrostatic potential, HSE06's valence-band top lies 0.84 eV below r²SCAN's, and its conduction-band bottom 0.18 eV above r²SCAN's, whose gap is 1.56 eV with the supercell's settings. Unless it is said below, a deep level stays put while those edges move, so its depth changes by that edge's shift.", "The formation energies and levels are from single points in our DFT code with r²SCAN, at the same k-point, on the structures that VASP relaxed: the perfect cell's and the defect's at charges of +1, 0 and −1. The elements' energies are our DFT code's too, as the chemical potentials are. The structures, the spins, the orbitals that decide which states count and the trapped electron's binding are VASP's. So are r²SCAN's own gap and band edges above.", "The level (+1/0) isn't settled: at a charge of 0, the search for a trapped electron found only one that has at most a quarter of its orbital on any one atom, and whose depth this method can't give. Such a carrier can still be a small polaron that one atom shares with its neighbours. By r²SCAN or r²SCAN+rVV10, with the self-interaction taken out, most that we examined had over two thirds of their orbital on seven atoms. Whatever that state's energy, the charges +1 and −1 cross 2.23 eV above the valence-band top and 0.35 eV below the conduction-band bottom, so the donor level is at least that deep.", "At a charge of +1, it has 2 Cu at 2.20 Å and 3 Ba at 2.94 to 3.16 Å, where O had 2 Cu at 1.83 Å and 3 Ba at 2.63 to 2.87 Å, and lies 0.3 Å off the site, and 2 Cu atoms have moved 0.8 to 1.0 Å off their sites. At a charge of −1, it has 3 Cu at 2.33 to 2.62 Å and 3 Ba at 2.91 to 3.18 Å, where O had 2 Cu at 1.83 Å and 3 Ba at 2.63 to 2.87 Å, and lies 1.4 Å off the site, and 2 Cu atoms have moved 0.8 to 0.9 Å off their sites.", "These further numbers aren't settled. A state at a charge of 0 isn't counted, since a carrier might trap itself more deeply. If it is counted, then by r²SCAN's own states, at +1, 0 and −1, (+1/0) lies 0.36 eV below the conduction-band bottom, and (0/−1) lies 0.34 eV below the conduction-band bottom. At a charge of 0 the search for a trapped electron found one that is bound by 0.68 eV, but only 17% of it lies on its leading atom. The distortion that traps the electron costs 0.47 eV, so that its light would peak at 1.43 eV.", "Whether a charge more negative than 0 is stable isn't known, since that turns on an energy that this method can't give.", "These numbers aren't settled, and are only for information. The charges that came out stable are +1 and −1. With the Fermi level at the valence-band top, the formation energy came out at 3.78 eV or less at a charge of 0 and 5.68 eV at −1. A bound isn't a run's energy, but that of the next charge with a weakly bound carrier added. Counted from the valence-band top, the runs put the level (+1/−1) at 2.23 eV.", "Only the nearest neighbours are listed, so longer bonds may be left out. HSE06 often makes so wide a gap too narrow, by a few tenths of an eV or, in the widest, by over 2 eV, so levels may lie further from one edge or both than is given, and one just inside the true gap may be missed. The edges' error also passes into the formation energies of charged states, and of those with a shallow or localised carrier."]}, "run_times": {"this_property": ["Our DFT code, r²SCAN single point, 5 runs: from 9 s (10 atoms, 75 k-points) to 31 s (50 atoms, 1 k-point, spin-polarised) on 4 vCPUs (Intel Xeon), summing to 1.8 min.", "Our DFT code, HSE06 single point (10 atoms, 75 k-points): 19 s on 16 vCPUs (AMD EPYC).", "Our DFT code, r²SCAN single point with band energies (10 atoms, 5×5×5 k-mesh, bands at 4 k-points): 8 s on 4 vCPUs (AMD EPYC).", "Our DFT code, r²SCAN DFPT Γ-point phonons, permittivity and Born charges with their ground state (10 atoms, 5×5×5 k-mesh, 5×5×5 k-mesh for the density and further k-points of its own for the field's response): 31 s on 16 vCPUs (AMD EPYC).", "pydefect, finite-size charge corrections, 12 runs: 2 to 3 s each on 4 vCPUs (AMD EPYC), summing to 26 s.", "Its runs, timed or not, include those on the perfect crystal, and any on an element, but not those behind its hull of competing phases."]}}